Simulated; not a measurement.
{"formula": "VWF6", "space_group": "R-3", "property": "electric field gradients and quadrupole couplings", "method": {"name": "r²SCAN+U (U = 1 eV on V and 3 eV on W)", "program": "dft", "known_error": "In our tests on 74 crystals, none a known magnet or with a U, 83 quadrupole couplings lay typically 10% from the measured ones, but small ones can be far off, and in four salts with nearly degenerate d orbitals Fe's Mössbauer splittings were mostly 1.6 to 3 times too large."}, "notes": ["The gradients are for atoms at rest. Vzz is the tensor's principal value of largest size. A coupling is the size of eQVzz/h, for the isotope's tabulated quadrupole moment Q (Stone, IAEA, INDC(NDS)-0833, 2021).", "Spin–orbit coupling is left out, which can move the gradients at and beside W. In our tests it moved some heavy elements' by next to nothing, and Bi's in Bi₂Se₃ by over half.", "We haven't compared a gradient at W with measurement, so the known error doesn't cover it.", "The gradients are those of the magnetic state, whose order, uneven filling of the orbitals or slight distortion can give a site a gradient or an asymmetry that the structure's symmetry forbids. Where it makes a site's atoms differ, the largest is given. An NQR line leaves out the hyperfine field of that order, which would split it.", "The remaining notes are on the crystal's structure and ground state.", "The gap in r²SCAN+U may be too narrow, but a U on Mo or W can also open a gap in a crystal that is really a metal.", "The magnetic orders were compared without spin–orbit coupling, which is strong on W, and can change which is lowest.", "r²SCAN+U can choose the wrong magnetic order, or give one to a crystal that really has none."], "caution": "The crystal's structure or ground state is in some doubt; see the notes after the results.", "structure": {"cell": {"a": 5.119, "c": 14.388}, "sites": [["V", "3a", 0, 0, 0], ["W", "3b", 0, 0, 0.5], ["F", "18f", 0.0104, 0.3726, 0.2502]], "relaxed_in": "r²SCAN+U (U = 1 eV on V and 3 eV on W)", "starting_structure": "a calculated one from the Alexandria database"}, "values": {"sites": {"V": {"Vzz_1e21_V_per_m2": 0.148, "asymmetry": 0.0, "Vzz_axis": "along c", "isotope": "51V", "quadrupole_coupling_size_MHz": 0.186, "highest_NQR_line_MHz": 0.04}, "W": {"Vzz_1e21_V_per_m2": 25.0, "asymmetry": 0.0}, "F": {"Vzz_1e21_V_per_m2": 10.2, "asymmetry": 0.15}}}, "ground_state": {"method": "r²SCAN+U", "program": "dft", "energy_above_hull_meV_per_atom": 13, "magnetic_order": "ferromagnetic"}, "notes_on_the_results": {"notes": ["By Löwdin's projections, V's d orbitals hold 3.39 electrons, and dxy + dx²−y² − (dxz + dyz)/2 − dz² is +0.04, with z along the axis of Vzz. These counts move charge from anions to cations, so they compare only between sites with like neighbours, and to about 0.03 electron. A positive imbalance makes Vzz more positive, but uneven p orbitals, which aren't counted, often outweigh it.", "The remaining notes are on the crystal's structure and ground state.", "The electrons with a U may settle in several states, and this is the lowest that a search found in this cell."]}, "run_times": {"this_property": ["r²SCAN+U single point with electric field gradients (8 atoms, 8×8×8 k-mesh, spin-polarised): 12 s on 16 vCPUs (AMD EPYC).", "r²SCAN+U single point (8 atoms, 8×8×8 k-mesh, spin-polarised): 13 s on 16 vCPUs (AMD EPYC).", "Together these used 6.7 vCPU-minutes."]}}